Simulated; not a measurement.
{"formula": "InAlSb2", "space_group": "I-42d", "property": "core-level binding energy in X-ray photoemission", "of": {"line": "In 3d5/2"}, "method": {"name": "HSE06 without the valence electrons' spin–orbit coupling, with a core electron taken out of one atom in a supercell of 64 atoms, and the valence electrons relaxed (ΔSCF)", "program": "dft", "known_error": "In our tests without moments, this calculation in HSE06 put 15 measured lines of elements past Ti too low by 0.4 to 2.8 eV, so only differences between one element's crystals should be set against measurements."}, "notes": ["The hole leaves the supercell charged. The DFT code adds 0.14 eV for its periodic images, with the electrons' permittivity of 11.8 to 12.0 that it gives in r²SCAN.", "Counted from the valence band's top, an energy tells as much of that top as of the atom's charge, and a spectrum that is counted from the Fermi level would lie higher.", "If the valence band's top is mainly of the p states of Sb, spin–orbit coupling would raise it, and the energy with it, by tenths of an eV.", "The energies are the calculation's own, with no measured line to set their scale. In the supercell, the DFT code's search for a lower state of the electrons was off. Satellites, vibrations and surfaces are left out.", "The remaining notes are on the crystal's structure and ground state.", "Without spin–orbit coupling, a narrow gap in r²SCAN+rVV10 of a compound of Sb, Te, Hg or Tl can be too wide as well as too narrow.", "With spin–orbit coupling a gap in r²SCAN+rVV10 is usually too narrow, so it needn't be nearer the real one than the gap without."], "structure": {"cell": {"a": 6.335, "c": 12.634}, "sites": [["In", "4a", 0, 0, 0], ["Al", "4b", 0, 0, 0.5], ["Sb", "8d", 0.271, 0.25, 0.125]], "relaxed_in": "r²SCAN+rVV10", "starting_structure": "a calculated one from the Alexandria database"}, "values": {"binding_energy_from_the_valence_band_top_eV": 441.4, "counted_from": "the valence band's top"}, "ground_state": {"method": "r²SCAN+rVV10", "program": "dft", "energy_above_hull_meV_per_atom": 0, "magnetic_order": "none"}, "notes_on_the_results": {"notes": ["The same calculation in plain r²SCAN gives 443.93 eV. Part of that difference is the core's own, and alike in all of the element's crystals."]}, "run_times": {"this_property": ["HSE06 single point (8 atoms, 72 k-points): 25 s on 16 vCPUs (AMD EPYC).", "r²SCAN DFPT permittivity and Born charges with their ground state (8 atoms, 147 k-points, 8×8×8 k-mesh for the density and further k-points of its own for the field's response): 43 s on 16 vCPUs (AMD EPYC).", "pydefect, image-charge correction: 3 s on 4 vCPUs (Intel Xeon).", "HSE06 ΔSCF core-level binding energy from a ground state and a spin-polarised core-hole run (64 atoms, 9 k-points): 44 min on 32 vCPUs (Intel Xeon).", "r²SCAN+rVV10 single point (8 atoms, 72 k-points): 6 s on 4 vCPUs (AMD EPYC).", "r²SCAN single point (8 atoms, 72 k-points): 8 s on 4 vCPUs (AMD EPYC).", "r²SCAN ΔSCF core-level binding energy from a ground state and a spin-polarised core-hole run (64 atoms, 9 k-points): 2.9 min on 16 vCPUs (AMD EPYC).", "Together these used 25 vCPU-hours."]}}